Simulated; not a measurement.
{"formula": "NiPdAs6", "space_group": "C2/m", "property": "band gap", "method": {"name": "HSE06, without phonons or spin–orbit coupling", "program": "dft", "known_error": "In our tests HSE06 closed several narrow gaps, of up to 0.3 eV, and an optical one of 0.75 eV. A zero can also be false where the real crystal has a lower symmetry."}, "structure": {"cell": {"a": 12.003, "b": 8.509, "c": 8.515, "beta": 134.76}, "sites": [["Ni", "4e", 0.25, 0.25, 0], ["Pd", "4f", 0.25, 0.25, 0.5], ["As", "4i", 0.142, 0, 0.2847], ["As", "4i", 0.1517, 0, 0.9975], ["As", "8j", 0.0093, 0.3514, 0.6564], ["As", "8j", 0.1484, 0.353, 0.1405]], "relaxed_in": "r²SCAN", "starting_structure": "a calculated one from the Alexandria database"}, "values": {"band_gap_eV": 0.0}, "ground_state": {"method": "r²SCAN", "program": "dft", "energy_above_hull_meV_per_atom": 39, "band_gap_eV": 0.0, "magnetic_order": "none"}, "run_times": {"this_property": ["HSE06 single point with band energies (16 atoms, 60 k-points, bands at 12 k-points): 1.8 min on 16 vCPUs (Intel Xeon)."]}}